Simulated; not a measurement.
{"formula": "BiCrSbO6", "space_group": "P4_2nm", "property": "altermagnetism and spin splitting", "method": {"name": "r²SCAN+U (U = 1 eV on Cr)", "program": "dft", "known_error": "Its classing of a given order agreed with a second analysis for all 137 antiferromagnets in our tests, so it is as sure as the calculated order and structure."}, "notes": ["These values belong to the calculated collinear order, which may well not be the real one, and another order would have others.", "In the calculated order, spins are opposed in half of the Cr–Cr pairs at 4.78 Å and in half at 5.88 Å. The real crystal's pattern can be another.", "The values leave out spin–orbit coupling.", "The remaining notes are on the crystal's structure and ground state.", "A non-collinear magnetic order, of which none was calculated, may be lower.", "In our tests on oxides, the gap in r²SCAN with a U missed measured ones by 0.5 eV on average, and was about as often too wide as too narrow.", "r²SCAN+U can choose the wrong magnetic order, or give one to a crystal that really has none."], "caution": "The crystal's structure or ground state is in some doubt; see the notes after the results.", "values": {"is_altermagnet": false, "largest_spin_moment_within_a_sphere_μB": 2.38, "best_other_order_less_best_altermagnet_meV_per_magnetic_atom": -59}, "structure": {"cell": {"a": 4.777, "c": 9.63}, "sites": [["Bi", "2a", 0, 0, 0], ["Cr", "2a", 0, 0, 0.3305], ["Sb", "2a", 0, 0, 0.6674], ["O", "4c", 0.1752, 0.1752, 0.5001], ["O", "4c", 0.2032, 0.2032, 0.8174], ["O", "4c", 0.2028, 0.2028, 0.1816]], "relaxed_in": "r²SCAN+U (U = 1 eV on Cr)", "starting_structure": "a calculated one from the Alexandria database"}, "ground_state": {"method": "r²SCAN+U", "program": "dft", "energy_above_hull_meV_per_atom": 121, "magnetic_order": "antiferromagnetic"}, "notes_on_the_results": {"notes": ["It isn't an altermagnet, since a translation takes one spin's atoms to the other's, which makes the two spins' bands the same at every k-point. Of the orders that were searched, the best altermagnet lies 59 meV per Cr higher. That compares the best order of each sort on the structure and k-points of the search's rougher runs, and so leaves out what each gains by relaxing.", "The remaining notes are on the crystal's structure and ground state.", "The ground state's band edges weren't searched for again with spin–orbit coupling, so its gap with that may be too wide."]}}